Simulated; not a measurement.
{"series": "Al(N(CH3)2)3* + Ti(CH3)Cl3* → Al(N(CH3)2)3Cl* + Ti(CH3)Cl2*, on the clean faces of conductors", "what_changes": "the face", "about": "These values are gathered from the members' own records, and the series may have further members that aren't given here. A pair of members is compared in the methods that have both. The methods disagree on it if two put it in opposite orders, each by more than any stated margin, and it's otherwise too close to tell if one is within that margin. Signs are counted likewise. A percentage is null where the mean size is within the margin. Agreement between methods doesn't show that they're right.", "quantities": [{"quantity": "the reaction's energy, in eV", "methods_and_checks": ["Plane-wave PAW DFT. rev-vdW-DF2 made the structures and vibrations, from starts that learned potentials proposed, and r²SCAN+rVV10, optB88-vdW and RPBE are single points on those structures. optB88-vdW is close kin to rev-vdW-DF2, so their agreement shows little, and RPBE has no dispersion, so it binds large fragments too weakly. A star marks what is adsorbed. Each fragment is alone in its cell on a clean face, where a film that grows is crowded and rough. Energies are electronic, with no zero-point energy unless they say so. Against 9 binding energies of H, O and small molecules on Ru, Rh and Ir, derived from measurements, the mean absolute error was 0.33 eV (29% of the mean size) in rev-vdW-DF2, 0.49 (43%) in r²SCAN+rVV10, 0.33 (29%) in optB88-vdW and 0.29 (25%) in RPBE. In rev-vdW-DF2, all of them were too strong. RPBE's error is mostly that of NH₃ and two alkanes, which it binds too weakly or not at all. In rev-vdW-DF2, 7 differences between them of over 0.2 eV (0.61 on average) were 25% off, and 100% had the right sign. So rev-vdW-DF2 missed our pass mark (0.2 eV and 25%, with differences under 50% off and 85% right in sign). Trends between faces are barely tested. No measured case had a halogen, a precursor or a large ligand, or was on Mo or a compound. In all 26 whole reactions that were checked against tabulated enthalpies (of metal halides, carbonyls and RuO₄), all four methods put the way from the gaseous precursor to the film too far uphill, by a mean 1.6 to 1.9 eV a molecule (47% to 57% of the mean size). Their spread doesn't show this error, and how it's shared among the steps is unknown."], "members": [{"member": "Al₃Ti(110)", "note": "Ti(CH3)Cl2* has a moment in r²SCAN+rVV10 that differs from rev-vdW-DF2's by over 2 μB, so that energy may include the slab's own magnetism.", "rev-vdW-DF2": 0.54, "r²SCAN+rVV10": 0.47, "optB88-vdW": 0.45, "RPBE": 0.59}, {"member": "γ-TiAl(110)", "note": "Ti(CH3)Cl2* has a moment, but r²SCAN+rVV10 would make the whole slab a magnet. So that method ran without spin, and its energy includes rev-vdW-DF2's change with spin, of -0.01 eV. Ti(CH3)Cl2* has a moment in RPBE that differs from rev-vdW-DF2's by over 2 μB, so that energy may include the slab's own magnetism.", "rev-vdW-DF2": 0.36, "r²SCAN+rVV10": 0.42, "optB88-vdW": 0.28, "RPBE": 0.38}], "agreement": {"margin": 0.05, "all methods but RPBE": {"on_each_member's_sign": {"agree": 2, "disagree": 0}, "on_each_pair's_order": {"agree": 0, "disagree": 0, "too_close_to_tell": 1}}, "all methods": {"on_each_member's_sign": {"agree": 2, "disagree": 0}, "on_each_pair's_order": {"agree": 0, "disagree": 0, "too_close_to_tell": 1}}, "r²SCAN+rVV10 against rev-vdW-DF2": {"on_each_member's_sign": {"agree": 2, "disagree": 0}, "on_each_pair's_order": {"agree": 0, "disagree": 0, "too_close_to_tell": 1}, "mean_difference": -0.005, "mean_absolute_difference_as_percent_of_the_mean_size": 14.4, "mean_absolute_difference_in_changes_between_members_as_percent_of_their_mean_size": 72.2}, "optB88-vdW against rev-vdW-DF2": {"on_each_member's_sign": {"agree": 2, "disagree": 0}, "on_each_pair's_order": {"agree": 1, "disagree": 0}, "mean_difference": -0.085, "mean_absolute_difference_as_percent_of_the_mean_size": 18.9, "mean_absolute_difference_in_changes_between_members_as_percent_of_their_mean_size": 5.6}, "RPBE against rev-vdW-DF2": {"on_each_member's_sign": {"agree": 2, "disagree": 0}, "on_each_pair's_order": {"agree": 1, "disagree": 0}, "mean_difference": 0.035, "mean_absolute_difference_as_percent_of_the_mean_size": 7.8, "mean_absolute_difference_in_changes_between_members_as_percent_of_their_mean_size": 16.7}}}, {"quantity": "the barrier, as the rise from the reactants to the highest of them, the top and the products, in eV", "methods_and_checks": ["Plane-wave PAW DFT. rev-vdW-DF2 made the structures and vibrations, from starts that learned potentials proposed, and r²SCAN+rVV10, optB88-vdW and RPBE are single points on those structures. optB88-vdW is close kin to rev-vdW-DF2, so their agreement shows little, and RPBE has no dispersion, so it binds large fragments too weakly. A star marks what is adsorbed. Each fragment is alone in its cell on a clean face, where a film that grows is crowded and rough. Energies are electronic, with no zero-point energy unless they say so. Against 15 barriers of small molecules on Ru, Rh, Ir and NiAl, derived from measurements (three are those of functionals that match molecular beams, one of them RPBE), the mean absolute error was 0.41 eV (46% of the mean size) in rev-vdW-DF2, 0.50 (55%) in r²SCAN+rVV10, 0.35 (39%) in optB88-vdW and 0.16 (18%) in RPBE. On average rev-vdW-DF2 put the 7 from the gas 0.56 eV (77%) too low, the 5 splittings on the surface 0.29 eV (31%) too low and the 3 recombinations 0.28 eV (22%) too high. In rev-vdW-DF2, 29 differences between them of over 0.2 eV (0.87 on average) were 58% off, and 86% had the right sign. So rev-vdW-DF2 missed our pass mark (0.2 eV and 25%, with differences under 50% off and 85% right in sign). RPBE met it. Trends between faces are barely tested. No measured case had a halogen, a precursor or a large ligand, or was on Mo or a silicide. In all 26 whole reactions that were checked against tabulated enthalpies (of metal halides, carbonyls and RuO₄), all four methods put the way from the gaseous precursor to the film too far uphill, by a mean 1.6 to 1.9 eV a molecule (47% to 57% of the mean size). Their spread doesn't show this error, and how it's shared among the steps is unknown."], "members": [{"member": "Al₃Ti(110)", "note": "Ti(CH3)Cl2* has a moment in r²SCAN+rVV10 that differs from rev-vdW-DF2's by over 2 μB, so that energy may include the slab's own magnetism.", "rev-vdW-DF2": 1.34, "r²SCAN+rVV10": 1.47, "optB88-vdW": 1.24, "RPBE": 1.35}, {"member": "γ-TiAl(110)", "note": "Ti(CH3)Cl2* has a moment, but r²SCAN+rVV10 would make the whole slab a magnet. So that method ran without spin, and its energy includes rev-vdW-DF2's change with spin, of -0.01 eV. Ti(CH3)Cl2* has a moment in RPBE that differs from rev-vdW-DF2's by over 2 μB, so that energy may include the slab's own magnetism.", "rev-vdW-DF2": 1.17, "r²SCAN+rVV10": 1.28, "optB88-vdW": 1.08, "RPBE": 1.2}], "agreement": {"margin": 0.05, "all methods but RPBE": {"on_each_member's_sign": {"agree": 2, "disagree": 0}, "on_each_pair's_order": {"agree": 1, "disagree": 0}}, "all methods": {"on_each_member's_sign": {"agree": 2, "disagree": 0}, "on_each_pair's_order": {"agree": 1, "disagree": 0}}, "r²SCAN+rVV10 against rev-vdW-DF2": {"on_each_member's_sign": {"agree": 2, "disagree": 0}, "on_each_pair's_order": {"agree": 1, "disagree": 0}, "mean_difference": 0.12, "mean_absolute_difference_as_percent_of_the_mean_size": 9.6, "mean_absolute_difference_in_changes_between_members_as_percent_of_their_mean_size": 11.8}, "optB88-vdW against rev-vdW-DF2": {"on_each_member's_sign": {"agree": 2, "disagree": 0}, "on_each_pair's_order": {"agree": 1, "disagree": 0}, "mean_difference": -0.095, "mean_absolute_difference_as_percent_of_the_mean_size": 7.6, "mean_absolute_difference_in_changes_between_members_as_percent_of_their_mean_size": 5.9}, "RPBE against rev-vdW-DF2": {"on_each_member's_sign": {"agree": 2, "disagree": 0}, "on_each_pair's_order": {"agree": 1, "disagree": 0}, "mean_difference": 0.02, "mean_absolute_difference_as_percent_of_the_mean_size": 1.6, "mean_absolute_difference_in_changes_between_members_as_percent_of_their_mean_size": 11.8}}}]}